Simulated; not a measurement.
{"formula": "ScSbTe3", "space_group": "Pnma", "property": "point defect", "of": {"defect": "Sb on Te's site", "site": ["Te", "4c", 0.2885, 0.25, 0.2102]}, "method": {"name": "HSE06 supercell at one k-point, with the atoms held where r²SCAN+rVV10 left them after a search in PBEsol, and corrected for its size", "program": "VASP 6.6.1, with our DFT code for the band gap and the permittivities, and pydefect 0.10.1 for the correction", "known_error": "This sort of defect wasn't checked systematically, but donors' levels deeper than 0.1 eV were 0.3 eV from measured ones on average, and anion vacancies' 0.5 eV."}, "notes": ["Only the nearest neighbours are listed, so longer bonds may be left out.", "The remaining notes are on the crystal's structure and ground state.", "Without spin–orbit coupling, a narrow gap in r²SCAN+rVV10 of a compound of Sb, Te, Hg or Tl can be too wide as well as too narrow.", "With spin–orbit coupling a gap in r²SCAN+rVV10 is usually too narrow, so it needn't be nearer the real one than the gap without."], "caution": "Some of these results are doubtful; see the notes after them.", "structure": {"cell": {"a": 10.54, "b": 4.187, "c": 14.708}, "sites": [["Sc", "4c", 0.1518, 0.25, 0.0357], ["Sb", "4c", 0.047, 0.25, 0.6447], ["Te", "4c", 0.1666, 0.25, 0.4688], ["Te", "4c", 0.2885, 0.25, 0.2102], ["Te", "4c", 0.4944, 0.25, 0.6212]], "relaxed_in": "r²SCAN+rVV10", "starting_structure": "a calculated one from the Alexandria database"}, "values": {"host_band_gap_eV": 1.15, "stable_charges": [0, -1], "further_charges_may_be_stable": true, "transition_levels": [{"charges": "0/-1", "above_valence_band_eV": null, "below_conduction_band_eV": null}]}, "ground_state": {"method": "r²SCAN+rVV10", "program": "our DFT code", "energy_above_hull_meV_per_atom": 21, "magnetic_order": "none"}, "notes_on_the_results": {"notes": ["Charges from +1 to −1 were calculated, in a supercell of 60 atoms whose images lie 10.5 Å apart. There, at one mean-value k-point, away from Γ, VASP relaxed eleven defect structures with PBEsol, and then, with r²SCAN+rVV10, the best at each charge that the defect held. A relaxation stops, often at its first step in the second functional, once it is predicted to gain under 4 meV more in the first or 8 meV in the second, and that gain is counted. One that runs out of steps may have up to 50 meV left. The size correction (after Kumagai and Oba) uses a static permittivity of 19 to 35 by axis. Of three sites it is on the one that is lowest at a charge of −1, by 0.13 and 0.68 eV in PBEsol. Its other charges were started only there, and on another site its levels may differ.", "VASP then ran HSE06 on three of the defect's structures and on the perfect cell, with the atoms held. Those are the states that were stable in r²SCAN or might become so, and the hybrid hasn't tested any other charge. The valence-band top is the perfect cell's highest level, moved by r²SCAN's step from its k-point to the true top, and the gap of 1.2 eV is HSE06's by our DFT code. These values leave out spin–orbit coupling, which narrows the ground state's gap by 0.16 eV.", "A carrier is widely spread in the hybrid. In so small a cell its exchange with itself and the size correction then make its level too deep, so that isn't settled. In our tests such acceptors came out 0.15 to 0.35 eV deeper than measured.", "A charge of +1 isn't counted, since its last carriers are probably the band's own, which only so small a cell holds near the defect.", "As the Fermi level rises through the gap, the defect's charge seems to go from +1 to 0, then −1. (+1/0) isn't settled, and came out 0.12 eV above the valence-band top and 1.03 eV below the conduction-band bottom. (0/−1) isn't settled, and came out 0.31 eV above the valence-band top and 0.84 eV below the conduction-band bottom.", "Counting from the valence-band top, the study from r²SCAN+rVV10's energies, in the same gap, has (0/−1) at 0.17 eV.", "At a charge of −1, it has 2 Sb at 2.87 Å and 1 Sc at 2.92 Å, where Te had 2 Sb at 2.88 Å and 1 Sc at 2.94 Å, and lies 0.3 Å off the site. At a charge of 0, with one unpaired electron, it has 2 Sb at 2.89 Å and 1 Sc at 2.99 Å, where Te had 2 Sb at 2.88 Å and 1 Sc at 2.94 Å, and lies 0.3 Å off the site. At a charge of +1, it has 2 Sb at 2.87 to 2.93 Å, 1 Sc at 3.02 Å and 1 Te at 3.47 Å, where Te had 2 Sb at 2.88 Å and 1 Sc at 2.94 Å, and lies 0.3 Å off the site.", "At a charge of +1 and 0 a carrier has a wide orbital, which in so small a cell gains up to 0.07 eV too much by exchange with itself, so it may be bound that much less.", "The remaining notes are on the crystal's structure and ground state.", "The ground state's band edges weren't searched for again with spin–orbit coupling, so its gap with that may be too wide."]}, "run_times": {"this_property": ["Our DFT code, r²SCAN single point, 2 runs (20 atoms): 11 s (16 k-points) and 35 s (60 k-points) on 4 vCPUs.", "Our DFT code, r²SCAN single point with band energies, 2 runs (20 atoms, 48 k-points): 9 s (bands at 12 k-points) and 27 s (bands at 75 k-points) on 16 vCPUs (AMD EPYC).", "Our DFT code, r²SCAN single point with band energies (20 atoms, 32 k-points, bands at 4 k-points): 28 s on 4 vCPUs (Intel Xeon 6975P-C).", "Our DFT code, HSE06 single point with band energies (20 atoms, 24 k-points, bands at 5 k-points): 6.2 min on 32 vCPUs (AMD EPYC).", "Our DFT code, r²SCAN DFPT Γ-point phonons, permittivity and Born charges with their ground state (20 atoms, 48 k-points, 180-point k-mesh for the density and further k-points of its own for the field's response): 19 s on one H100 GPU.", "Our DFT code, r²SCAN DFPT Γ-point phonons with their ground state (20 atoms, 144 k-points): 6.0 min on 16 vCPUs (AMD EPYC).", "pydefect, finite-size charge corrections, 12 runs: 2 to 3 s each on 4 vCPUs, summing to 29 s.", "Its runs, timed or not, include those on the perfect crystal, and the semilocal search for the defect's structures."]}}